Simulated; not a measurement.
{"formula": "In2O3", "space_group": "P6_3/mmc", "property": "band gap", "method": {"name": "HSE06, without phonons or spin–orbit coupling, but for the values that name the coupling", "program": "dft", "known_error": "In our tests on 31 oxides and halides of Zn, Cd, Ga, In, Ge, Sn or Sb, HSE06's gap was nearly always narrower than the measured one, by 0.55 eV on average."}, "notes": ["HSE06's band edges were sought on its k-mesh, at points where the ground state's bands lie at or near their edges, and where its own levels pointed to a narrower gap. So a place that symmetry doesn't fix is usually taken from those bands, and is only rough.", "Coordinates of k are in the reciprocal axes of the conventional cell."], "caution": "The crystal's structure or ground state is in some doubt; see the notes after the results.", "values": {"band_gap_eV": 2.17, "gap_type": "indirect", "valence_top_at": "near k = (0.3, 0.29, 0)", "conduction_bottom_at": "Γ", "least_direct_gap_eV": 2.63, "least_direct_gap_at": "Γ", "band_gap_with_spin_orbit_eV": 2.17}, "measured": ["Measured on In2O3 (cubic, Ia-3): band gap 2.8 eV (direct).", "Measured on In2O3 (cubic, Ia-3): band gap 2.8 eV.", "Measured on In2O3 (Ia-3): band gap 2.72 eV (single crystal, indirect, optical absorption).", "Measured on In2O3 (bixbyite, Ia-3): band gap 2.93 eV.", "Measured on In2O3 (Ia-3): optical gap 3.75 eV (direct, undoped)."], "structure": {"cell": {"a": 3.517, "c": 12.527}, "sites": [["In", "2a", 0, 0, 0], ["In", "2c", "1/3", "2/3", 0.25], ["O", "2b", 0, 0, 0.25], ["O", "4f", "1/3", "2/3", 0.0777]], "relaxed_in": "r²SCAN", "starting_structure": "a calculated one from the Alexandria database"}, "ground_state": {"method": "r²SCAN", "program": "dft", "energy_above_hull_meV_per_atom": 95, "band_gap_eV": 1.25, "magnetic_order": "none"}, "notes_on_the_results": {"notes": ["Spin–orbit coupling doesn't change the gap in r²SCAN on this structure, and so is taken not to change HSE06's.", "The remaining notes are on the crystal's structure and ground state.", "The crystal lies 95 meV per atom above another structure of this formula, a measured one (COD 2310009) in space group Ia-3."]}, "run_times": {"this_property": ["HSE06 single point with band energies (10 atoms, 192 k-points, bands at 4 k-points): 25 s on 16 vCPUs (AMD EPYC).", "r²SCAN+SOC single point with band energies (10 atoms, 98 k-points, with a search for the band edges over many further k-points): 7 s on 16 vCPUs (AMD EPYC).", "Together these used 8.5 vCPU-minutes.", "Of these, the runs added for a study of the band edges with spin–orbit coupling (methods run: r²SCAN+SOC) used 1.9 vCPU-minutes.", "A calculation may also rest on runs that weren't added for it."]}}